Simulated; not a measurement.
{"formula": "Pr2Cu2O5", "space_group": "Pbam", "property": "relaxed structure and formation energy", "method": {"name": "r²SCAN+U (U = 3 eV on Cu)", "program": "our DFT code", "known_error": "On oxides, oxysalts and halides of mono- and divalent Cu in our tests, each left out of the fit of its elements' energies, it missed measured formation enthalpies by 0.02 eV per atom on average. Its competing phases and elements may have used one too. Put on one zero, their energies agreed within 0.13 meV per atom in nine of ten, but about one magnetic run in fifty ended in another state."}, "notes": ["A learned potential took the relaxation's first steps, and DFT finished it. No distortion of lower symmetry was looked for, except any that an order of spins or orbitals brings, so the crystal may be unstable against one.", "The hull is built from a list of measured and predicted phases of these elements, in the same method. Most of those were relaxed by a learned potential and then loosely by DFT, which in a few left the potential's cell as it was.", "The energies of the metals with a U, and of O₂, F₂ and Cl₂, each have a shift that is fitted to measured formation enthalpies.", "A label such as O1 counts that element's sites, in the structure's order.", "The formation energy is relative to double hcp Pr, Cu's fitted energy and O₂'s fitted energy.", "Pr is calculated as trivalent, with its 4f electrons held in the core, so their moment and levels are left out. Its PAW file is pslibrary's, regenerated with an added f projector that was set by agreement with VASP.", "Holding 4f in the core leaves false steps in formation energy from one lanthanide to the next. In our tests against measurement, and relative to La₂O₃, the sesquioxides in plain r²SCAN are bound too weakly by 0.4 eV for each Pr, 0.25 for Nd and 0.1 for Sm, and too strongly by up to 0.1 for Tb to Er and 0.2 for Tm. Gd's and Lu's, with 4f in the valence, are 0.15 and 0.2 too weak on that scale. The steps are smaller in alloys. The energy above the hull mostly cancels these steps. A frozen 4f shell overstates the lanthanides' contraction. In our r²SCAN tests against measured cells, insulators' volumes were typically 2% too large with Pr or Nd and 1 to 2% too small with Dy to Tm, against 0.5% too large with Y, La or Lu. Pr's filled 4f level can really lie above the anions' bands, and narrow the gap greatly. Pr₂O₃'s measured optical gap is 3.9 eV (quoted by Boust et al., arXiv:2110.00400), while in our test HSE06 gave 5.3 with Pr's 4f shell frozen.", "Its gap is called direct or indirect in the zone of the magnetic cell, which is twice as large as the crystal's primitive cell and folds its bands.", "In our tests on ten oxides and oxychlorides of divalent Cu, the gap in r²SCAN with a U missed measured ones by 0.4 eV on average, and was from 1.0 too narrow to 0.4 too wide.", "r²SCAN+U can choose the wrong magnetic order, or give one to a crystal that really has none."], "caution": "Some of these results are doubtful; see the notes after them.", "values": {"formation_energy_eV_per_atom": -2.38, "energy_above_hull_meV_per_atom": 17, "band_gap_eV": 1.63, "gap_is_direct": false, "least_direct_gap_eV": 1.81, "density_g_per_cm3": 7.37, "volume_Å3_per_atom": 12.25, "magnetic_order_without_4f_moments": "antiferromagnetic", "kind_of_order_is_decided_in_this_method": true, "net_moment_without_4f_moments_μB_per_formula_unit": 0.0, "dimensions_of_bonding": 3, "is_polar": false, "nearest_neighbours_Å": {"Cu–O": 1.91, "Pr–O": 2.49}, "neighbours": {"Pr": "9 O at 2.49 to 2.76 Å [1 more O at 3.29 Å]", "Cu": "5 O (4 at 1.91 to 2.01 and 1 at 2.38 Å) [CuO₅ square pyramid]", "O1": "2 Cu at 2.01 Å (180° apart) and 4 Pr at 2.58 Å", "O2": "2 Cu at 1.91 Å (169° apart) and 3 Pr (1 at 2.50, 1 at 2.59 and 1 at 2.63 Å)", "O3": "2 Cu at 1.93 and 2.38 Å and 4 Pr (2 at 2.49 and 2 at 2.76 Å)"}, "shortest_distances_of_other_pairs_Å": {"Cu–Cu": 2.95, "Pr–Cu": 3.22, "Pr–Pr": 3.49}, "lowest_mixture_of_other_formulas": [{"formula": "Pr2CuO4", "space_group": "I4/mmm", "share_of_atoms": 0.778, "formation_energy_eV_per_atom": -2.85, "structure_is_from": "the Materials Project"}, {"formula": "CuO", "space_group": "C2/c", "share_of_atoms": 0.222, "formation_energy_eV_per_atom": -0.813, "structure_is_from": "the Materials Project"}], "energy_above_that_mixture_meV_per_atom": 17}, "structure": {"cell": {"a": 5.705, "b": 10.17, "c": 3.8}, "sites": [["Pr", "4g", 0.1527, 0.1487, 0], ["Cu", "4h", 0.1932, 0.4038, 0.5], ["O", "2b", 0, 0, 0.5], ["O", "4g", 0.2237, 0.4, 0], ["O", "4h", 0.0831, 0.706, 0.5]], "relaxed_in": "r²SCAN+U (U = 3 eV on Cu)", "before_relaxation": {"source": "a calculated one from the Materials Project", "space_group": "Pbam", "cell": {"a": 5.573, "b": 10.349, "c": 3.887}, "sites": [["Pr", "4g", 0.1784, 0.1415, 0], ["Cu", "4h", 0.2012, 0.3986, 0.5], ["O", "2b", 0, 0, 0.5], ["O", "4g", 0.2258, 0.396, 0], ["O", "4h", 0.0806, 0.7088, 0.5]]}}, "notes_on_the_results": {"notes": ["Another structure of this formula, one from Alexandria in space group C2/m, lies 12 meV per atom above the crystal.", "Occupations of the d shells' natural orbitals, out of 1 for each spin, with U = 3 eV on Cu: Cu, majority 1.00 × 3, 0.98 × 2 and minority 1.00 × 3, 0.97, 0.43.", "The electrons with a U may settle in several states, and this is the lowest that a search found in this cell."]}, "run_times": {"relaxation_and_ground_state": ["The learned potential PET-OMat, first guess at the structure, which DFT may not use (18 atoms): 8 s on 4 vCPUs (AMD EPYC).", "Our DFT code, r²SCAN+U single point, 9 runs: from 15 s (18 atoms, 108 k-points, light settings) to 42 s (18 atoms, 108 k-points, spin-polarised, light settings) on 4 vCPUs (AMD EPYC), summing to 4.0 min.", "Our DFT code, r²SCAN+U single point, 13 runs (spin-polarised): from 11 s (18 atoms, 108 k-points, light settings) to 38 s (36 atoms, 90 k-points) on 16 vCPUs (AMD EPYC), summing to 4.7 min.", "Our DFT code, r²SCAN+U search for the lowest filling of the orbitals, 2 runs (spin-polarised, light settings): 22 s (36 atoms, 8 k-points) and 6.3 min (18 atoms, 18 k-points) on 4 vCPUs (AMD EPYC).", "Our DFT code, r²SCAN+U relaxation, 2 runs (spin-polarised, 7 steps): 25 s (18 atoms, 180 k-points) and 40 s (36 atoms, 24 k-points) on 16 vCPUs (AMD EPYC).", "Our DFT code, r²SCAN+U single point with band energies, 3 runs (36 atoms, 90 k-points, spin-polarised): from 37 s (bands at 7 k-points) to 61 s (bands at 58 k-points) on 16 vCPUs (AMD EPYC), summing to 2.4 min.", "Together these used 2.9 vCPU-hours."]}}